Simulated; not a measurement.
{"material": "amorphous Si₅₀Y₂₉La₂₁ oxide", "family": "silicate glasses and oxynitrides", "design": {"base": "Si", "second": "La", "second_percent": 21, "third": "Y", "third_percent": 29, "fourth": null, "fourth_percent": 0, "nitrogen": 0}, "nominal_atomic_percent": {"La": 7.64, "O": 63.64, "Si": 18.18, "Y": 10.55}, "method": "One cell of this glass, which learned potentials quenched from the melt and DFT then relaxed. One cell's values scatter about the glass's. Springs kept the hot anions from pairing. So fast a quench leaves more disorder than a real glass has, and the composition may really crystallise or unmix. VASP then calculated the cells in r²SCAN+rVV10 at one k-point, without spin. A learned potential proposes how the ions follow a strain or a field, and directions in which it slides are pinned. That can leave one cell's modulus a fifth too high. The moduli are Voigt's averages, an upper bound. Neighbours are counted within 1.32 times the cation's usual distance to its three nearest anions, and their means are over the cations. The mean bond length averages each kind of bond's median. The formation energy is from the elements' crystals and molecules, with no correction. The electrons' responses are plain r²SCAN's. The spectrum is of independent electrons on a finer mesh, with the empty bands raised by HSE06's shift. Tauc's line is fitted where α is 30,000 to 200,000 per cm, and no gap is given where it ends well below the cells' lowest transitions. The index is at 633 nm, from ε∞ in a finite field, with that spectrum's dispersion.", "check_against_measurements": {"summary": "Against measurements on dense films and bulk glasses of oxides and oxynitrides, this method's mean error, and its root-mean-square error in a change, were: density 1% low and 5% (45 cases); Young's modulus 18% low and 21% (29 cases); index 1% high and 3% (34 cases); dielectric constant κ 3% low and 37% (76 cases); Tauc gap 13% low and 23% (31 cases, and 1 with no value). Over amorphous materials of all sorts, they were 1% high and 2% for 50 bond lengths, and 1% high and 13% for 53 coordination numbers. No formation energy or thermal conductivity was compared.", "properties": {"density": {"bar": "met", "least_change_taken_as_resolved": "12%"}, "Young's modulus": {"bar": "missed, with an error in a change of 21% (23% among films), against a bar of 11% and 64% for predicting no change", "least_change_taken_as_resolved": "26%"}, "refractive index": {"bar": "missed, with an error in a change of 4.1% among films, against a bar of 3.5% and 19% for predicting no change", "least_change_taken_as_resolved": "7%"}, "dielectric constant κ": {"bar": "missed, with an error in a change of 37% (45% among films), against a bar of 15% and 90% for predicting no change", "least_change_taken_as_resolved": "45%"}, "Tauc gap": {"bar": "missed, with an error in a change of 23%, against a bar of 9% and 39% for predicting no change", "least_change_taken_as_resolved": "26%"}, "mean bond length": {"bar": "missed, with an error in a change of 2.7% among films, against a bar of 2% and 22% for predicting no change", "least_change_taken_as_resolved": "4%"}, "mean coordination number": {"bar": "missed, with an error in a change of 13% (15% among films), against a bar of 10% and 69% for predicting no change", "least_change_taken_as_resolved": "17%"}}}, "atoms_in_the_cell": {"La": 8, "O": 63, "Si": 18, "Y": 10}, "density_g_per_cm3": 4.442, "youngs_modulus_gpa": 89.229, "mean_coordination": 5.528, "mean_bond_length_angstrom": 2.135, "formation_energy_ev_per_atom": -3.44, "bulk_modulus_gpa": 73.447, "shear_modulus_gpa": 34.385, "failures": [], "structure_from_the_learned_potential": {"cubic_cell_side_angstrom": 10.962, "positions_angstrom": {"La": [[1.036, 7.7, 1.066], [1.116, 4.127, 6.022], [7.917, 10.165, 3.722], [6.73, 8.233, 8.125], [9.188, 2.514, 3.888], [0.718, 10.803, 5.766], [6.278, 4.03, 9.534], [6.559, 5.201, 5.581]], "O": [[1.312, 4.815, 1.838], [10.007, 0.472, 4.198], [8.789, 1.967, 8.68], [6.718, 3.448, 4.131], [3.818, 2.541, 5.693], [4.868, 10.192, 0.794], [7.5, 8.736, 5.721], [3.031, 10.522, 6.904], [1.671, 8.445, 5.124], [4.2, 7.989, 2.46], [10.126, 1.505, 10.752], [5.706, 1.697, 8.153], [10.821, 6.992, 3.532], [7.966, 5.268, 10.556], [9.671, 6.995, 0.646], [5.686, 5.895, 7.944], [8.932, 5.208, 2.3], [10.056, 8.496, 5.446], [4.381, 4.914, 10.891], [5.501, 0.037, 6.081], [5.995, 6.145, 1.636], [3.864, 4.985, 2.55], [3.31, 8.14, 10.669], [5.778, 6.885, 4.128], [1.437, 9.538, 2.256], [4.178, 5.498, 5.898], [1.012, 6.578, 10.032], [7.515, 3.857, 7.361], [2.066, 5.825, 4.189], [3.027, 6.466, 8.116], [6.932, 8.513, 2.302], [7.185, 1.347, 2.787], [8.04, 10.843, 10.561], [6.183, 8.251, 10.504], [4.593, 1.823, 3.251], [5.821, 3.499, 1.659], [4.158, 2.026, 10.394], [7.677, 1.4, 6.323], [1.379, 1.897, 6.837], [2.291, 3.258, 3.739], [9.305, 9.848, 2.014], [4.507, 8.443, 6.743], [7.025, 10.503, 8.192], [3.778, 4.044, 8.159], [8.524, 6.781, 7.1], [9.847, 2.808, 6.435], [9.191, 8.532, 9.109], [0.637, 4.364, 8.33], [4.136, 9.591, 4.497], [0.044, 9.632, 10.625], [2.023, 1.127, 9.373], [2.314, 0.827, 1.112], [1.625, 3.079, 10.961], [2.411, 0.723, 4.163], [8.529, 6.512, 4.55], [7.307, 2.246, 10.681], [0.639, 8.58, 8.182], [10.308, 4.369, 0.274], [4.59, 9.787, 9.248], [10.318, 4.523, 4.341], [10.532, 10.872, 8.147], [10.899, 2.464, 2.142], [0.298, 6.384, 6.239]], "Si": [[4.285, 9.914, 6.046], [5.746, 7.454, 2.595], [9.688, 5.803, 3.617], [10.532, 9.52, 9.049], [0.399, 7.497, 5.061], [4.709, 8.951, 10.699], [8.672, 7.662, 5.756], [3.307, 2.051, 4.275], [2.633, 1.675, 10.773], [0.466, 3.561, 1.118], [8.457, 2.579, 7.188], [5.006, 4.895, 1.406], [8.604, 1.37, 10.269], [2.379, 4.732, 3.081], [6.506, 0.649, 7.189], [6.074, 2.515, 2.96], [9.131, 5.469, 0.658], [4.165, 5.503, 7.499]], "Y": [[0.14, 2.053, 8.67], [10.546, 6.561, 8.388], [0.073, 0.144, 1.515], [2.821, 8.628, 8.455], [8.319, 8.773, 0.428], [3.466, 1.748, 7.677], [3.669, 7.358, 4.655], [5.856, 0.528, 10.192], [2.349, 4.995, 9.747], [3.414, 10.319, 2.524]]}}, "structure_relaxed_by_dft": {"cubic_cell_side_angstrom": 10.952, "positions_angstrom": {"La": [[1.002, 7.73, 1.051], [1.15, 4.135, 6.029], [7.987, 10.12, 3.69], [6.711, 8.211, 8.119], [9.19, 2.523, 3.862], [0.706, 10.781, 5.786], [6.248, 3.98, 9.511], [6.518, 5.158, 5.575]], "O": [[1.339, 4.835, 1.79], [10.05, 0.47, 4.09], [8.809, 1.989, 8.681], [6.743, 3.418, 4.117], [3.798, 2.572, 5.685], [4.872, 10.184, 0.835], [7.469, 8.744, 5.692], [2.953, 10.473, 6.913], [1.661, 8.448, 5.103], [4.208, 7.978, 2.484], [10.146, 1.51, 10.757], [5.731, 1.742, 8.197], [10.795, 6.982, 3.493], [7.946, 5.236, 10.515], [9.654, 6.969, 0.595], [5.667, 5.866, 7.928], [8.935, 5.177, 2.265], [10.022, 8.484, 5.397], [4.377, 4.917, 10.881], [5.389, 0.106, 6.186], [6.01, 6.138, 1.64], [3.88, 4.987, 2.563], [3.292, 8.122, 10.704], [5.78, 6.865, 4.149], [1.442, 9.529, 2.283], [4.121, 5.479, 5.89], [1.028, 6.635, 9.983], [7.534, 3.851, 7.327], [2.045, 5.855, 4.161], [3.014, 6.465, 8.122], [6.941, 8.497, 2.313], [7.178, 1.307, 2.766], [8.055, 10.84, 10.569], [6.159, 8.273, 10.477], [4.59, 1.823, 3.252], [5.823, 3.488, 1.655], [4.194, 2.027, 10.442], [7.671, 1.368, 6.343], [1.392, 1.907, 6.838], [2.282, 3.271, 3.715], [9.359, 9.745, 1.977], [4.5, 8.436, 6.783], [6.987, 10.484, 8.223], [3.736, 4.029, 8.159], [8.491, 6.784, 7.082], [9.857, 2.766, 6.389], [9.165, 8.542, 9.107], [0.634, 4.377, 8.329], [4.154, 9.592, 4.524], [0.105, 9.628, 10.57], [2.065, 1.129, 9.359], [2.315, 0.82, 1.121], [1.639, 3.067, 10.937], [2.397, 0.729, 4.175], [8.508, 6.486, 4.529], [7.327, 2.252, 10.691], [0.589, 8.581, 8.094], [10.321, 4.365, 0.227], [4.514, 9.824, 9.278], [10.323, 4.514, 4.322], [10.51, 10.889, 8.132], [10.906, 2.493, 2.142], [0.29, 6.382, 6.214]], "Si": [[4.246, 9.898, 6.083], [5.755, 7.434, 2.613], [9.671, 5.783, 3.591], [10.512, 9.52, 9.015], [0.395, 7.486, 5.025], [4.679, 8.961, 10.708], [8.635, 7.653, 5.728], [3.294, 2.061, 4.265], [2.659, 1.668, 10.774], [0.482, 3.565, 1.093], [8.475, 2.565, 7.172], [5.013, 4.89, 1.406], [8.623, 1.379, 10.268], [2.379, 4.751, 3.065], [6.49, 0.661, 7.231], [6.08, 2.492, 2.945], [9.121, 5.442, 0.618], [4.136, 5.488, 7.496]], "Y": [[0.176, 2.072, 8.679], [10.519, 6.538, 8.368], [0.084, 0.158, 1.583], [2.751, 8.608, 8.504], [8.301, 8.747, 0.399], [3.483, 1.706, 7.648], [3.664, 7.359, 4.664], [5.865, 0.522, 10.236], [2.342, 5.015, 9.765], [3.407, 10.302, 2.551]]}}, "run_times": ["melt and quench on the learned potential PET-MAD-S 1.6 (with VASP's single points, to correct its pressure), 6 runs (99 atoms): 7,115 to 8,334 s each on 4 vCPUs (AMD EPYC).", "r²SCAN+rVV10 relaxation in VASP, 6 runs (99 atoms): 379 to 890 s each on 16 vCPUs (AMD EPYC).", "r²SCAN response to a field in VASP, 4 runs (99 atoms): 1,844 to 4,020 s each on 16 vCPUs (AMD EPYC).", "r²SCAN+rVV10 force constants in VASP, 4 runs (99 atoms): 595 to 1,409 s each on 16 vCPUs (AMD EPYC, Intel Xeon).", "r²SCAN+rVV10 elastic constants in VASP, 6 runs (99 atoms): 878 to 1,375 s each on 16 vCPUs (AMD EPYC).", "HSE06 levels in VASP, 4 runs (99 atoms): 211 to 969 s each on 16 vCPUs (AMD EPYC, Intel Xeon).", "r²SCAN optical spectrum in VASP, 4 runs (99 atoms): 679 to 1,236 s each on 16 vCPUs (AMD EPYC, Intel Xeon).", "r²SCAN response to a field in VASP (again, by damped steps, as the Born charges had missed their sum rule) (99 atoms): 2,963 s on 16 vCPUs (AMD EPYC)."]}